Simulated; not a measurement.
{"material": "amorphous Ta₀.₇Al₀.₃O₂.₂ on 4H-SiC", "family": "amorphous insulators on GaN and silicon carbide", "design": {"channel": "4H-SiC", "host": "Ta", "guest": "Al", "share": 0.3, "nitrogen": 0}, "what": "one periodic stack of amorphous Ta₀.₇Al₀.₃O₂.₂ and 4H-SiC(0001), with two interfaces", "formula": "Al9Ta21C120H24O78Si120", "method": "Quenched from the melt with the learned potential PET-MAD, and partly relaxed in r²SCAN with the channel's inner planes held. The barriers use this stack's line-up, HSE06 edges for the channel, and dielectric-dependent PBE0 edges for the vibrating glass. The channel is two mirrored halves, whose backs are capped with hydrogen and face each other across a gap.", "check_against_measurements": {"summary": "Barriers for holes were compared with 18 photoemission values from three groups, mostly of simple oxides on GaN. A change of insulator within one group's values was 0.63 eV off, against 1.03 eV for predicting no change, but among the metal oxides alone it was hardly better than predicting no change. Barriers for electrons failed the same check (1.6 eV off, no better than no change), and oxynitrides, the interface's own dipole and the other properties are unchecked.", "properties": {"barrier for holes": {"bar": "missed, with an error in a change of 0.63 eV, where 0.5 was allowed and predicting no change gives 1.03", "least_change_taken_as_resolved": "0.65 eV"}}, "failed": {"barrier for electrons": "an error in a change of 1.63 eV, against a bar of 0.50 and 1.60 for predicting no change"}}, "known_limit": "Against 12 measured cases on GaN and SiC, ten of this method's conduction edges were within about 0.8 eV, as often high as low. MgO's was about 3 eV too low, and that of an oxide of Al and Ti 1.5 eV too high. So a change in the barrier for electrons between insulators was no better than predicting none.", "caveats": ["By our own rule, a cell is partly crystallised if its cations' strongest Bragg peak is over half a perfect crystal's. Glassy ones have 0.15 to 0.4 of it, and some lie between.", "The hybrid's gaps of these glasses can miss those of real films by about 2 eV either way. Silica's is 9.9 eV against a measured 8.9 (Afanas'ev and Stesmans, 2000), and MgO's barriers on GaN are 2.3 eV for holes and 0.1 for electrons, against a measured 1.2 and 2.8 (Supardan and colleagues, 2019)."], "quench_ps": 13.8, "partly_crystallised": false, "strongest_bragg_peak_of_the_cations": 0.372, "barriers_ev": {"electrons": 0.205, "holes": 2.744}, "r2scan_gap_at_one_k_point_ev": 2.357, "largest_force_left_ev_angstrom": 0.512, "structure_from_learned_potential": {"lattice_angstrom": [[9.228, 5.328, 0.0], [-9.228, 5.328, 0.0], [0.0, 0.0, 45.759]], "sites_fractional": [["Si", 0.9986, 0.506, 0.5994], ["Si", 0.1709, 0.8401, 0.5994], ["Si", 0.001, 0.0094, 0.6012], ["Si", 0.167, 0.336, 0.5987], ["Si", 0.3303, 0.6685, 0.5982], ["Si", 0.3296, 0.1702, 0.5988], ["Si", 0.4988, 0.5046, 0.5991], ["Si", 0.667, 0.8362, 0.5987], ["Si", 0.4992, 0.0081, 0.5993], ["Si", 0.6649, 0.336, 0.5974], ["Si", 0.829, 0.6654, 0.5998], ["Si", 0.828, 0.1702, 0.6004], ["C", 0.1661, 0.671, 0.585], ["C", 0.3337, 0.0059, 0.5845], ["C", 0.1652, 0.1703, 0.5846], ["C", 0.3328, 0.5027, 0.5848], ["C", 0.4992, 0.8377, 0.5864], ["C", 0.4975, 0.3374, 0.5856], ["C", 0.6659, 0.6687, 0.5851], ["C", 0.8324, 0.0044, 0.5863], ["C", 0.6652, 0.1696, 0.5843], ["C", 0.8319, 0.5033, 0.5846], ["C", 0.998, 0.8362, 0.5877], ["C", 0.9989, 0.3364, 0.5867], ["Si", 0.1665, 0.6674, 0.544], ["Si", 0.3335, 0.0011, 0.5438], ["Si", 0.1662, 0.167, 0.5439], ["Si", 0.3332, 0.5, 0.5438], ["Si", 0.4999, 0.8344, 0.5444], ["Si", 0.4992, 0.3339, 0.5441], ["Si", 0.6667, 0.6667, 0.5439], ["Si", 0.8335, 0.0011, 0.5446], ["Si", 0.6664, 0.1668, 0.5437], ["Si", 0.8333, 0.5009, 0.5438], ["Si", 0.9995, 0.8339, 0.545], ["Si", 0.9995, 0.3335, 0.5446], ["C", 0.1667, 0.5, 0.5302], ["C", 0.3333, 0.8333, 0.5302], ["C", 0.1667, 1.0, 0.5302], ["C", 0.3333, 0.3333, 0.5302], ["C", 0.5, 0.6667, 0.5302], ["C", 0.5, 0.1667, 0.5302], ["C", 0.6667, 0.5, 0.5302], ["C", 0.8333, 0.8333, 0.5302], ["C", 0.6667, 1.0, 0.5302], ["C", 0.8333, 0.3333, 0.5302], ["C", 0.0, 0.6667, 0.5302], ["C", 0.0, 0.1667, 0.5302], ["Si", 0.1667, 0.5, 0.4888], ["Si", 0.3333, 0.8333, 0.4888], ["Si", 0.1667, 1.0, 0.4888], ["Si", 0.3333, 0.3333, 0.4888], ["Si", 0.5, 0.6667, 0.4888], ["Si", 0.5, 0.1667, 0.4888], ["Si", 0.6667, 0.5, 0.4888], ["Si", 0.8333, 0.8333, 0.4888], ["Si", 0.6667, 1.0, 0.4888], ["Si", 0.8333, 0.3333, 0.4888], ["Si", 0.0, 0.6667, 0.4888], ["Si", 0.0, 0.1667, 0.4888], ["C", 0.1667, 0.6667, 0.4751], ["C", 0.3333, 0.0, 0.4751], ["C", 0.1667, 0.1667, 0.4751], ["C", 0.3333, 0.5, 0.4751], ["C", 0.5, 0.8333, 0.4751], ["C", 0.5, 0.3333, 0.4751], ["C", 0.6667, 0.6667, 0.4751], ["C", 0.8333, 0.0, 0.4751], ["C", 0.6667, 0.1667, 0.4751], ["C", 0.8333, 0.5, 0.4751], ["C", 0.0, 0.8333, 0.4751], ["C", 0.0, 0.3333, 0.4751], ["Si", 0.1667, 0.6667, 0.4338], ["Si", 0.3333, 0.0, 0.4338], ["Si", 0.1667, 0.1667, 0.4338], ["Si", 0.3333, 0.5, 0.4338], ["Si", 0.5, 0.8333, 0.4338], ["Si", 0.5, 0.3333, 0.4338], ["Si", 0.6667, 0.6667, 0.4338], ["Si", 0.8333, 0.0, 0.4338], ["Si", 0.6667, 0.1667, 0.4338], ["Si", 0.8333, 0.5, 0.4338], ["Si", 0.0, 0.8333, 0.4338], ["Si", 0.0, 0.3333, 0.4338], ["C", 1.0, 0.5, 0.4202], ["C", 0.1667, 0.8333, 0.4202], ["C", 0.0, 0.0, 0.4202], ["C", 0.1667, 0.3333, 0.4202], ["C", 0.3333, 0.6667, 0.4202], ["C", 0.3333, 0.1667, 0.4202], ["C", 0.5, 0.5, 0.4202], ["C", 0.6667, 0.8333, 0.4202], ["C", 0.5, 1.0, 0.4202], ["C", 0.6667, 0.3333, 0.4202], ["C", 0.8333, 0.6667, 0.4202], ["C", 0.8333, 0.1667, 0.4202], ["Si", 1.0, 0.5, 0.3788], ["Si", 0.1667, 0.8333, 0.3788], ["Si", 0.0, 0.0, 0.3788], ["Si", 0.1667, 0.3333, 0.3788], ["Si", 0.3333, 0.6667, 0.3788], ["Si", 0.3333, 0.1667, 0.3788], ["Si", 0.5, 0.5, 0.3788], ["Si", 0.6667, 0.8333, 0.3788], ["Si", 0.5, 1.0, 0.3788], ["Si", 0.6667, 0.3333, 0.3788], ["Si", 0.8333, 0.6667, 0.3788], ["Si", 0.8333, 0.1667, 0.3788], ["C", 0.1667, 0.6667, 0.365], ["C", 0.3333, 0.0, 0.365], ["C", 0.1667, 0.1667, 0.365], ["C", 0.3333, 0.5, 0.365], ["C", 0.5, 0.8333, 0.365], ["C", 0.5, 0.3333, 0.365], ["C", 0.6667, 0.6667, 0.365], ["C", 0.8333, 0.0, 0.365], ["C", 0.6667, 0.1667, 0.365], ["C", 0.8333, 0.5, 0.365], ["C", 0.0, 0.8333, 0.365], ["C", 0.0, 0.3333, 0.365], ["H", 0.1667, 0.6667, 0.3416], ["H", 0.3333, 0.0, 0.3416], ["H", 0.1667, 0.1667, 0.3416], ["H", 0.3333, 0.5, 0.3416], ["H", 0.5, 0.8333, 0.3416], ["H", 0.5, 0.3333, 0.3416], ["H", 0.6667, 0.6667, 0.3416], ["H", 0.8333, 0.0, 0.3416], ["H", 0.6667, 0.1667, 0.3416], ["H", 0.8333, 0.5, 0.3416], ["H", 0.0, 0.8333, 0.3416], ["H", 0.0, 0.3333, 0.3416], ["Si", 0.0001, 0.4994, 0.0039], ["Si", 0.1673, 0.8377, 0.9985], ["Si", 0.0006, 0.0087, 0.9979], ["Si", 0.165, 0.3346, 0.0006], ["Si", 0.3304, 0.6655, 0.0033], ["Si", 0.3334, 0.1693, 0.0012], ["Si", 0.4976, 0.5026, 0.0015], ["Si", 0.6648, 0.8323, 0.9997], ["Si", 0.4949, 0.9934, 0.9976], ["Si", 0.6593, 0.3355, 1.0], ["Si", 0.839, 0.6632, 0.9972], ["Si", 0.8292, 0.1693, 0.9985], ["C", 0.1657, 0.6717, 0.0149], ["C", 0.3336, 0.001, 0.0129], ["C", 0.1672, 0.1692, 0.014], ["C", 0.3308, 0.4995, 0.0153], ["C", 0.4988, 0.8335, 0.0144], ["C", 0.4966, 0.3355, 0.0151], ["C", 0.6709, 0.6667, 0.0124], ["C", 0.8314, 0.0027, 0.0126], ["C", 0.6603, 0.1656, 0.0118], ["C", 0.8302, 0.4978, 0.0142], ["C", 0.9993, 0.8363, 0.0114], ["C", 0.9974, 0.3303, 0.0145], ["Si", 0.1667, 0.6686, 0.0556], ["Si", 0.3335, 0.9998, 0.0546], ["Si", 0.1666, 0.167, 0.055], ["Si", 0.3329, 0.4994, 0.0558], ["Si", 0.5003, 0.8342, 0.0552], ["Si", 0.4993, 0.3336, 0.0556], ["Si", 0.6684, 0.6669, 0.0543], ["Si", 0.8332, 0.0008, 0.0542], ["Si", 0.6652, 0.166, 0.0541], ["Si", 0.832, 0.4997, 0.0552], ["Si", 0.9996, 0.8339, 0.0538], ["Si", 0.9992, 0.3317, 0.0554], ["C", 0.1667, 0.5, 0.0687], ["C", 0.3333, 0.8333, 0.0687], ["C", 0.1667, 1.0, 0.0687], ["C", 0.3333, 0.3333, 0.0687], ["C", 0.5, 0.6667, 0.0687], ["C", 0.5, 0.1667, 0.0687], ["C", 0.6667, 0.5, 0.0687], ["C", 0.8333, 0.8333, 0.0687], ["C", 0.6667, 1.0, 0.0687], ["C", 0.8333, 0.3333, 0.0687], ["C", 0.0, 0.6667, 0.0687], ["C", 0.0, 0.1667, 0.0687], ["Si", 0.1667, 0.5, 0.11], ["Si", 0.3333, 0.8333, 0.11], ["Si", 0.1667, 1.0, 0.11], ["Si", 0.3333, 0.3333, 0.11], ["Si", 0.5, 0.6667, 0.11], ["Si", 0.5, 0.1667, 0.11], ["Si", 0.6667, 0.5, 0.11], ["Si", 0.8333, 0.8333, 0.11], ["Si", 0.6667, 1.0, 0.11], ["Si", 0.8333, 0.3333, 0.11], ["Si", 0.0, 0.6667, 0.11], ["Si", 0.0, 0.1667, 0.11], ["C", 0.1667, 0.6667, 0.1238], ["C", 0.3333, 0.0, 0.1238], ["C", 0.1667, 0.1667, 0.1238], ["C", 0.3333, 0.5, 0.1238], ["C", 0.5, 0.8333, 0.1238], ["C", 0.5, 0.3333, 0.1238], ["C", 0.6667, 0.6667, 0.1238], ["C", 0.8333, 0.0, 0.1238], ["C", 0.6667, 0.1667, 0.1238], ["C", 0.8333, 0.5, 0.1238], ["C", 0.0, 0.8333, 0.1238], ["C", 0.0, 0.3333, 0.1238], ["Si", 0.1667, 0.6667, 0.1651], ["Si", 0.3333, 0.0, 0.1651], ["Si", 0.1667, 0.1667, 0.1651], ["Si", 0.3333, 0.5, 0.1651], ["Si", 0.5, 0.8333, 0.1651], ["Si", 0.5, 0.3333, 0.1651], ["Si", 0.6667, 0.6667, 0.1651], ["Si", 0.8333, 0.0, 0.1651], ["Si", 0.6667, 0.1667, 0.1651], ["Si", 0.8333, 0.5, 0.1651], ["Si", 0.0, 0.8333, 0.1651], ["Si", 0.0, 0.3333, 0.1651], ["C", 1.0, 0.5, 0.1787], ["C", 0.1667, 0.8333, 0.1787], ["C", 0.0, 0.0, 0.1787], ["C", 0.1667, 0.3333, 0.1787], ["C", 0.3333, 0.6667, 0.1787], ["C", 0.3333, 0.1667, 0.1787], ["C", 0.5, 0.5, 0.1787], ["C", 0.6667, 0.8333, 0.1787], ["C", 0.5, 1.0, 0.1787], ["C", 0.6667, 0.3333, 0.1787], ["C", 0.8333, 0.6667, 0.1787], ["C", 0.8333, 0.1667, 0.1787], ["Si", 1.0, 0.5, 0.2201], ["Si", 0.1667, 0.8333, 0.2201], ["Si", 0.0, 0.0, 0.2201], ["Si", 0.1667, 0.3333, 0.2201], ["Si", 0.3333, 0.6667, 0.2201], ["Si", 0.3333, 0.1667, 0.2201], ["Si", 0.5, 0.5, 0.2201], ["Si", 0.6667, 0.8333, 0.2201], ["Si", 0.5, 1.0, 0.2201], ["Si", 0.6667, 0.3333, 0.2201], ["Si", 0.8333, 0.6667, 0.2201], ["Si", 0.8333, 0.1667, 0.2201], ["C", 0.1667, 0.6667, 0.2339], ["C", 0.3333, 0.0, 0.2339], ["C", 0.1667, 0.1667, 0.2339], ["C", 0.3333, 0.5, 0.2339], ["C", 0.5, 0.8333, 0.2339], ["C", 0.5, 0.3333, 0.2339], ["C", 0.6667, 0.6667, 0.2339], ["C", 0.8333, 0.0, 0.2339], ["C", 0.6667, 0.1667, 0.2339], ["C", 0.8333, 0.5, 0.2339], ["C", 0.0, 0.8333, 0.2339], ["C", 0.0, 0.3333, 0.2339], ["H", 0.1667, 0.6667, 0.2573], ["H", 0.3333, 0.0, 0.2573], ["H", 0.1667, 0.1667, 0.2573], ["H", 0.3333, 0.5, 0.2573], ["H", 0.5, 0.8333, 0.2573], ["H", 0.5, 0.3333, 0.2573], ["H", 0.6667, 0.6667, 0.2573], ["H", 0.8333, 0.0, 0.2573], ["H", 0.6667, 0.1667, 0.2573], ["H", 0.8333, 0.5, 0.2573], ["H", 0.0, 0.8333, 0.2573], ["H", 0.0, 0.3333, 0.2573], ["O", 0.6313, 0.3501, 0.965], ["O", 0.2756, 0.5053, 0.7434], ["O", 0.6482, 0.8253, 0.965], ["O", 0.4778, 0.257, 0.8555], ["O", 0.9766, 0.694, 0.9032], ["O", 0.9887, 0.2001, 0.915], ["O", 0.0126, 0.5035, 0.969], ["Ta", 0.534, 0.329, 0.7792], ["Al", 0.9207, 0.4473, 0.7506], ["O", 0.667, 0.337, 0.6327], ["Ta", 0.6258, 0.3135, 0.8821], ["O", 0.2963, 0.8676, 0.6909], ["Ta", 0.7357, 0.5641, 0.7327], ["O", 0.0155, 0.0447, 0.9637], ["O", 0.7611, 0.7186, 0.8656], ["O", 0.8337, 0.0102, 0.7425], ["O", 0.502, 0.1628, 0.6803], ["O", 0.2347, 0.9559, 0.796], ["O", 0.1859, 0.3396, 0.6351], ["O", 0.8049, 0.642, 0.6369], ["O", 0.7217, 0.837, 0.798], ["Ta", 0.1447, 0.3543, 0.716], ["O", 0.2145, 0.7293, 0.7398], ["Ta", 0.1218, 0.7896, 0.7121], ["O", 0.3431, 0.1743, 0.9648], ["O", 0.7939, 0.4737, 0.8613], ["O", 0.7853, 0.8506, 0.6868], ["O", 0.616, 0.4589, 0.9078], ["Ta", 0.6941, 0.6909, 0.8233], ["O", 0.9385, 0.6022, 0.7317], ["Ta", 0.6824, 0.2149, 0.6627], ["O", 0.9725, 0.3388, 0.7308], ["O", 0.9034, 0.7517, 0.8216], ["O", 0.8211, 0.1852, 0.9629], ["O", 0.4026, 0.167, 0.7536], ["O", 0.3216, 0.6478, 0.6338], ["O", 0.8249, 0.386, 0.9219], ["Ta", 0.2995, 0.0029, 0.9327], ["O", 0.6711, 0.8187, 0.6343], ["Al", 0.8487, 0.9017, 0.7694], ["Al", 0.2681, 0.821, 0.8673], ["O", 0.2009, 0.8631, 0.6342], ["O", 0.8045, 0.1737, 0.6356], ["O", 0.0167, 0.1726, 0.6895], ["O", 0.5321, 0.6886, 0.8429], ["O", 0.3486, 0.2593, 0.7998], ["O", 0.6735, 0.9897, 0.918], ["O", 0.1651, 0.2218, 0.7439], ["O", 0.8648, 0.641, 0.9619], ["O", 0.5004, 0.5217, 0.6357], ["O", 0.5002, 0.0307, 0.6349], ["Ta", 0.2474, 0.6242, 0.7689], ["O", 0.0226, 0.9885, 0.787], ["O", 0.4069, 0.9347, 0.8424], ["O", 0.0521, 0.5216, 0.7785], ["Ta", 0.3262, 0.0117, 0.6624], ["O", 0.3221, 0.6509, 0.968], ["Al", 0.3116, 0.236, 0.8394], ["Ta", 0.4911, 0.3586, 0.9386], ["O", 0.9997, 0.7061, 0.6809], ["O", 0.4773, 0.9657, 0.9612], ["O", 0.4906, 0.6426, 0.6822], ["O", 0.2756, 0.3376, 0.6846], ["O", 0.109, 0.8025, 0.8508], ["O", 0.4765, 0.1878, 0.9163], ["O", 0.2463, 0.6466, 0.8639], ["Ta", 0.3147, 0.5142, 0.662], ["O", 0.794, 0.7387, 0.7498], ["O", 0.1807, 0.8526, 0.9622], ["O", 0.1575, 0.0732, 0.8425], ["O", 0.5645, 0.1724, 0.7976], ["O", 0.7009, 0.5702, 0.6927], ["Ta", 0.8098, 0.1811, 0.9208], ["O", 0.3045, 0.8885, 0.903], ["O", 0.0146, 0.0406, 0.6358], ["O", 0.809, 0.3897, 0.6807], ["Al", 0.0807, 0.9221, 0.8208], ["O", 0.9932, 0.5211, 0.6342], ["Ta", 0.6625, 0.6828, 0.6625], ["O", 0.6159, 0.5062, 0.8068], ["Al", 0.5437, 0.8537, 0.94], ["O", 0.188, 0.0427, 0.6807], ["O", 0.7086, 0.1971, 0.884], ["Al", 0.119, 0.1792, 0.9368], ["O", 0.5433, 0.4572, 0.7488], ["Ta", 0.418, 0.9793, 0.8037], ["Ta", 0.283, 0.5275, 0.9352], ["O", 0.7382, 0.4014, 0.7592], ["O", 0.1666, 0.3423, 0.9646], ["Ta", 0.2038, 0.0921, 0.7622], ["O", 0.1813, 0.5128, 0.6889], ["O", 0.4407, 0.6886, 0.9191], ["O", 0.4824, 0.4956, 0.9656], ["O", 0.1752, 0.0586, 0.9194], ["Al", 0.1589, 0.1694, 0.6589], ["Ta", 0.9087, 0.6749, 0.8647], ["Ta", 0.3346, 0.5628, 0.8434], ["O", 0.4052, 0.8207, 0.7839], ["Al", 0.8916, 0.553, 0.6595], ["O", 0.3094, 0.3572, 0.9226], ["Ta", 0.9589, 0.5657, 0.9354], ["Ta", 0.8331, 0.0292, 0.7023], ["O", 0.7009, 0.081, 0.6916], ["O", 0.3148, 0.1671, 0.6347], ["O", 0.1169, 0.9364, 0.7357], ["O", 0.1308, 0.5464, 0.9206], ["O", 0.2974, 0.382, 0.8545], ["O", 0.2869, 0.5473, 0.8048]]}, "structure_after_r2scan": {"lattice_angstrom": [[9.228, 5.328, 0.0], [-9.228, 5.328, 0.0], [0.0, 0.0, 45.759]], "sites_fractional": [["Si", 0.998, 0.5051, 0.6003], ["Si", 0.1705, 0.8373, 0.5981], ["Si", 0.0027, 0.0069, 0.5998], ["Si", 0.1689, 0.3341, 0.5984], ["Si", 0.3298, 0.6658, 0.5982], ["Si", 0.3319, 0.1672, 0.5984], ["Si", 0.5007, 0.5046, 0.5988], ["Si", 0.6679, 0.8359, 0.5977], ["Si", 0.5014, 0.0072, 0.5986], ["Si", 0.6698, 0.3384, 0.5989], ["Si", 0.8318, 0.6687, 0.5983], ["Si", 0.8294, 0.1683, 0.6003], ["C", 0.1656, 0.6679, 0.5852], ["C", 0.3352, 0.0038, 0.5842], ["C", 0.168, 0.1695, 0.5842], ["C", 0.3338, 0.5016, 0.5846], ["C", 0.4989, 0.8361, 0.5864], ["C", 0.5008, 0.3364, 0.5864], ["C", 0.6666, 0.6689, 0.5845], ["C", 0.8338, 0.0039, 0.5858], ["C", 0.6674, 0.1711, 0.5848], ["C", 0.8331, 0.5035, 0.5847], ["C", 0.0004, 0.8363, 0.5863], ["C", 0.0001, 0.3358, 0.5873], ["Si", 0.1661, 0.6664, 0.544], ["Si", 0.3338, 0.0008, 0.5436], ["Si", 0.1668, 0.167, 0.5437], ["Si", 0.3333, 0.4999, 0.5437], ["Si", 0.4995, 0.8339, 0.5442], ["Si", 0.5002, 0.3338, 0.5443], ["Si", 0.6666, 0.6666, 0.5436], ["Si", 0.8337, 0.0011, 0.5443], ["Si", 0.6668, 0.1675, 0.5439], ["Si", 0.8334, 0.5006, 0.5438], ["Si", 0.9999, 0.8338, 0.5444], ["Si", 0.9997, 0.3335, 0.5448], ["C", 0.1667, 0.5, 0.5302], ["C", 0.3333, 0.8333, 0.5302], ["C", 0.1667, 1.0, 0.5302], ["C", 0.3333, 0.3333, 0.5302], ["C", 0.5, 0.6667, 0.5302], ["C", 0.5, 0.1667, 0.5302], ["C", 0.6667, 0.5, 0.5302], ["C", 0.8333, 0.8333, 0.5302], ["C", 0.6667, 1.0, 0.5302], ["C", 0.8333, 0.3333, 0.5302], ["C", 0.0, 0.6667, 0.5302], ["C", 0.0, 0.1667, 0.5302], ["Si", 0.1667, 0.5, 0.4888], ["Si", 0.3333, 0.8333, 0.4888], ["Si", 0.1667, 1.0, 0.4888], ["Si", 0.3333, 0.3333, 0.4888], ["Si", 0.5, 0.6667, 0.4888], ["Si", 0.5, 0.1667, 0.4888], ["Si", 0.6667, 0.5, 0.4888], ["Si", 0.8333, 0.8333, 0.4888], ["Si", 0.6667, 1.0, 0.4888], ["Si", 0.8333, 0.3333, 0.4888], ["Si", 0.0, 0.6667, 0.4888], ["Si", 0.0, 0.1667, 0.4888], ["C", 0.1667, 0.6667, 0.4751], ["C", 0.3333, 0.0, 0.4751], ["C", 0.1667, 0.1667, 0.4751], ["C", 0.3333, 0.5, 0.4751], ["C", 0.5, 0.8333, 0.4751], ["C", 0.5, 0.3333, 0.4751], ["C", 0.6667, 0.6667, 0.4751], ["C", 0.8333, 0.0, 0.4751], ["C", 0.6667, 0.1667, 0.4751], ["C", 0.8333, 0.5, 0.4751], ["C", 0.0, 0.8333, 0.4751], ["C", 0.0, 0.3333, 0.4751], ["Si", 0.1667, 0.6667, 0.4338], ["Si", 0.3333, 0.0, 0.4338], ["Si", 0.1667, 0.1667, 0.4338], ["Si", 0.3333, 0.5, 0.4338], ["Si", 0.5, 0.8333, 0.4338], ["Si", 0.5, 0.3333, 0.4338], ["Si", 0.6667, 0.6667, 0.4338], ["Si", 0.8333, 0.0, 0.4338], ["Si", 0.6667, 0.1667, 0.4338], ["Si", 0.8333, 0.5, 0.4338], ["Si", 0.0, 0.8333, 0.4338], ["Si", 0.0, 0.3333, 0.4338], ["C", 1.0, 0.5, 0.4202], ["C", 0.1667, 0.8333, 0.4202], ["C", 0.0, 0.0, 0.4202], ["C", 0.1667, 0.3333, 0.4202], ["C", 0.3333, 0.6667, 0.4202], ["C", 0.3333, 0.1667, 0.4202], ["C", 0.5, 0.5, 0.4202], ["C", 0.6667, 0.8333, 0.4202], ["C", 0.5, 1.0, 0.4202], ["C", 0.6667, 0.3333, 0.4202], ["C", 0.8333, 0.6667, 0.4202], ["C", 0.8333, 0.1667, 0.4202], ["Si", 1.0, 0.5, 0.3788], ["Si", 0.1667, 0.8333, 0.3788], ["Si", 0.0, 0.0, 0.3788], ["Si", 0.1667, 0.3333, 0.3788], ["Si", 0.3333, 0.6667, 0.3788], ["Si", 0.3333, 0.1667, 0.3788], ["Si", 0.5, 0.5, 0.3788], ["Si", 0.6667, 0.8333, 0.3788], ["Si", 0.5, 1.0, 0.3788], ["Si", 0.6667, 0.3333, 0.3788], ["Si", 0.8333, 0.6667, 0.3788], ["Si", 0.8333, 0.1667, 0.3788], ["C", 0.1667, 0.6667, 0.365], ["C", 0.3333, 0.0, 0.365], ["C", 0.1667, 0.1667, 0.365], ["C", 0.3333, 0.5, 0.365], ["C", 0.5, 0.8333, 0.365], ["C", 0.5, 0.3333, 0.365], ["C", 0.6667, 0.6667, 0.365], ["C", 0.8333, 0.0, 0.365], ["C", 0.6667, 0.1667, 0.365], ["C", 0.8333, 0.5, 0.365], ["C", 0.0, 0.8333, 0.365], ["C", 0.0, 0.3333, 0.365], ["H", 0.1667, 0.6667, 0.3416], ["H", 0.3333, 0.0, 0.3416], ["H", 0.1667, 0.1667, 0.3416], ["H", 0.3333, 0.5, 0.3416], ["H", 0.5, 0.8333, 0.3416], ["H", 0.5, 0.3333, 0.3416], ["H", 0.6667, 0.6667, 0.3416], ["H", 0.8333, 0.0, 0.3416], ["H", 0.6667, 0.1667, 0.3416], ["H", 0.8333, 0.5, 0.3416], ["H", 0.0, 0.8333, 0.3416], ["H", 0.0, 0.3333, 0.3416], ["Si", 0.0005, 0.496, 0.004], ["Si", 0.1677, 0.8339, 0.9985], ["Si", 0.0019, 0.0054, 0.9978], ["Si", 0.1659, 0.3317, 0.0005], ["Si", 0.3301, 0.6617, 0.0029], ["Si", 0.3338, 0.1653, 0.0007], ["Si", 0.4981, 0.4991, 0.001], ["Si", 0.6657, 0.8295, 0.9998], ["Si", 0.4954, 0.9904, 0.9977], ["Si", 0.6606, 0.3326, 0.0], ["Si", 0.8392, 0.6604, 0.9976], ["Si", 0.8304, 0.1662, 0.9988], ["C", 0.166, 0.6684, 0.0146], ["C", 0.3339, 0.9979, 0.0127], ["C", 0.1682, 0.1664, 0.0137], ["C", 0.332, 0.497, 0.015], ["C", 0.4988, 0.8302, 0.0141], ["C", 0.497, 0.3323, 0.0146], ["C", 0.6708, 0.6636, 0.0122], ["C", 0.8325, 0.9997, 0.0125], ["C", 0.6613, 0.163, 0.0116], ["C", 0.8311, 0.495, 0.0142], ["C", 0.9999, 0.8337, 0.0112], ["C", 0.9983, 0.3276, 0.0145], ["Si", 0.1668, 0.6681, 0.0555], ["Si", 0.3335, 0.9994, 0.0546], ["Si", 0.167, 0.1667, 0.0549], ["Si", 0.3331, 0.4989, 0.0556], ["Si", 0.5, 0.8335, 0.0551], ["Si", 0.4992, 0.3331, 0.0554], ["Si", 0.6682, 0.6661, 0.0543], ["Si", 0.8335, 0.0002, 0.0542], ["Si", 0.6652, 0.1655, 0.0542], ["Si", 0.8321, 0.4992, 0.0552], ["Si", 0.9997, 0.8334, 0.0538], ["Si", 0.9994, 0.3312, 0.0554], ["C", 0.1667, 0.5, 0.0687], ["C", 0.3333, 0.8333, 0.0687], ["C", 0.1667, 1.0, 0.0687], ["C", 0.3333, 0.3333, 0.0687], ["C", 0.5, 0.6667, 0.0687], ["C", 0.5, 0.1667, 0.0687], ["C", 0.6667, 0.5, 0.0687], ["C", 0.8333, 0.8333, 0.0687], ["C", 0.6667, 1.0, 0.0687], ["C", 0.8333, 0.3333, 0.0687], ["C", 0.0, 0.6667, 0.0687], ["C", 0.0, 0.1667, 0.0687], ["Si", 0.1667, 0.5, 0.11], ["Si", 0.3333, 0.8333, 0.11], ["Si", 0.1667, 1.0, 0.11], ["Si", 0.3333, 0.3333, 0.11], ["Si", 0.5, 0.6667, 0.11], ["Si", 0.5, 0.1667, 0.11], ["Si", 0.6667, 0.5, 0.11], ["Si", 0.8333, 0.8333, 0.11], ["Si", 0.6667, 1.0, 0.11], ["Si", 0.8333, 0.3333, 0.11], ["Si", 0.0, 0.6667, 0.11], ["Si", 0.0, 0.1667, 0.11], ["C", 0.1667, 0.6667, 0.1238], ["C", 0.3333, 0.0, 0.1238], ["C", 0.1667, 0.1667, 0.1238], ["C", 0.3333, 0.5, 0.1238], ["C", 0.5, 0.8333, 0.1238], ["C", 0.5, 0.3333, 0.1238], ["C", 0.6667, 0.6667, 0.1238], ["C", 0.8333, 0.0, 0.1238], ["C", 0.6667, 0.1667, 0.1238], ["C", 0.8333, 0.5, 0.1238], ["C", 0.0, 0.8333, 0.1238], ["C", 0.0, 0.3333, 0.1238], ["Si", 0.1667, 0.6667, 0.1651], ["Si", 0.3333, 0.0, 0.1651], ["Si", 0.1667, 0.1667, 0.1651], ["Si", 0.3333, 0.5, 0.1651], ["Si", 0.5, 0.8333, 0.1651], ["Si", 0.5, 0.3333, 0.1651], ["Si", 0.6667, 0.6667, 0.1651], ["Si", 0.8333, 0.0, 0.1651], ["Si", 0.6667, 0.1667, 0.1651], ["Si", 0.8333, 0.5, 0.1651], ["Si", 0.0, 0.8333, 0.1651], ["Si", 0.0, 0.3333, 0.1651], ["C", 1.0, 0.5, 0.1787], ["C", 0.1667, 0.8333, 0.1787], ["C", 0.0, 0.0, 0.1787], ["C", 0.1667, 0.3333, 0.1787], ["C", 0.3333, 0.6667, 0.1787], ["C", 0.3333, 0.1667, 0.1787], ["C", 0.5, 0.5, 0.1787], ["C", 0.6667, 0.8333, 0.1787], ["C", 0.5, 1.0, 0.1787], ["C", 0.6667, 0.3333, 0.1787], ["C", 0.8333, 0.6667, 0.1787], ["C", 0.8333, 0.1667, 0.1787], ["Si", 1.0, 0.5, 0.2201], ["Si", 0.1667, 0.8333, 0.2201], ["Si", 0.0, 0.0, 0.2201], ["Si", 0.1667, 0.3333, 0.2201], ["Si", 0.3333, 0.6667, 0.2201], ["Si", 0.3333, 0.1667, 0.2201], ["Si", 0.5, 0.5, 0.2201], ["Si", 0.6667, 0.8333, 0.2201], ["Si", 0.5, 1.0, 0.2201], ["Si", 0.6667, 0.3333, 0.2201], ["Si", 0.8333, 0.6667, 0.2201], ["Si", 0.8333, 0.1667, 0.2201], ["C", 0.1667, 0.6667, 0.2339], ["C", 0.3333, 0.0, 0.2339], ["C", 0.1667, 0.1667, 0.2339], ["C", 0.3333, 0.5, 0.2339], ["C", 0.5, 0.8333, 0.2339], ["C", 0.5, 0.3333, 0.2339], ["C", 0.6667, 0.6667, 0.2339], ["C", 0.8333, 0.0, 0.2339], ["C", 0.6667, 0.1667, 0.2339], ["C", 0.8333, 0.5, 0.2339], ["C", 0.0, 0.8333, 0.2339], ["C", 0.0, 0.3333, 0.2339], ["H", 0.1667, 0.6667, 0.2573], ["H", 0.3333, 0.0, 0.2573], ["H", 0.1667, 0.1667, 0.2573], ["H", 0.3333, 0.5, 0.2573], ["H", 0.5, 0.8333, 0.2573], ["H", 0.5, 0.3333, 0.2573], ["H", 0.6667, 0.6667, 0.2573], ["H", 0.8333, 0.0, 0.2573], ["H", 0.6667, 0.1667, 0.2573], ["H", 0.8333, 0.5, 0.2573], ["H", 0.0, 0.8333, 0.2573], ["H", 0.0, 0.3333, 0.2573], ["O", 0.6356, 0.3453, 0.9646], ["O", 0.3137, 0.464, 0.7427], ["O", 0.6504, 0.8207, 0.9652], ["O", 0.4861, 0.218, 0.8529], ["O", 0.9758, 0.6839, 0.9042], ["O", 0.9949, 0.1889, 0.9146], ["O", 0.0116, 0.493, 0.969], ["Ta", 0.5801, 0.2749, 0.7716], ["Al", 0.9461, 0.3801, 0.7499], ["O", 0.6879, 0.3498, 0.6354], ["Ta", 0.6246, 0.2903, 0.8816], ["O", 0.2846, 0.8243, 0.6864], ["Ta", 0.7787, 0.5187, 0.719], ["O", 0.0208, 0.0385, 0.9633], ["O", 0.8224, 0.7334, 0.8558], ["O", 0.8537, 0.9697, 0.7421], ["O", 0.4986, 0.1344, 0.6818], ["O", 0.2534, 0.8871, 0.7922], ["O", 0.1929, 0.3339, 0.6348], ["O", 0.8112, 0.6543, 0.635], ["O", 0.7409, 0.7569, 0.7899], ["Ta", 0.1825, 0.3223, 0.7141], ["O", 0.2469, 0.6863, 0.7383], ["Ta", 0.1296, 0.7288, 0.7124], ["O", 0.3457, 0.1666, 0.9639], ["O", 0.7892, 0.456, 0.8602], ["O", 0.7964, 0.86, 0.686], ["O", 0.6085, 0.4381, 0.9059], ["Ta", 0.7282, 0.6267, 0.8169], ["O", 0.9669, 0.5343, 0.7312], ["Ta", 0.678, 0.1931, 0.6641], ["O", 0.9863, 0.2654, 0.7287], ["O", 0.9341, 0.6815, 0.815], ["O", 0.8249, 0.1789, 0.9629], ["O", 0.4307, 0.1156, 0.748], ["O", 0.3176, 0.6399, 0.634], ["O", 0.8264, 0.3759, 0.9216], ["Ta", 0.3045, 0.9856, 0.9317], ["O", 0.6704, 0.8219, 0.6334], ["Al", 0.8734, 0.8408, 0.7618], ["Al", 0.2945, 0.7707, 0.8696], ["O", 0.1967, 0.8522, 0.6331], ["O", 0.8029, 0.1663, 0.6359], ["O", 0.0411, 0.1573, 0.6861], ["O", 0.5615, 0.5956, 0.8399], ["O", 0.3542, 0.1916, 0.7937], ["O", 0.6774, 0.9817, 0.9183], ["O", 0.1962, 0.1761, 0.7388], ["O", 0.8643, 0.6347, 0.9622], ["O", 0.5022, 0.5227, 0.6352], ["O", 0.506, 0.0314, 0.6347], ["Ta", 0.281, 0.5828, 0.7673], ["O", 0.0428, 0.9317, 0.7815], ["O", 0.4237, 0.8775, 0.8422], ["O", 0.0862, 0.4645, 0.7754], ["Ta", 0.3207, 0.988, 0.6624], ["O", 0.3189, 0.6435, 0.9675], ["Al", 0.3188, 0.175, 0.8337], ["Ta", 0.4925, 0.3476, 0.9386], ["O", 0.9693, 0.6571, 0.6861], ["O", 0.477, 0.9607, 0.9609], ["O", 0.4976, 0.6444, 0.6817], ["O", 0.3028, 0.3265, 0.682], ["O", 0.1304, 0.7309, 0.8519], ["O", 0.4812, 0.1726, 0.9162], ["O", 0.298, 0.6049, 0.8679], ["Ta", 0.3256, 0.5097, 0.6608], ["O", 0.8328, 0.689, 0.7394], ["O", 0.1823, 0.8446, 0.962], ["O", 0.1764, 0.0031, 0.8374], ["O", 0.5752, 0.1151, 0.796], ["O", 0.7002, 0.5504, 0.6836], ["Ta", 0.8173, 0.1717, 0.9212], ["O", 0.3139, 0.867, 0.9028], ["O", 0.0186, 0.0312, 0.6345], ["O", 0.7912, 0.3723, 0.6854], ["Al", 0.0961, 0.8609, 0.8134], ["O", 0.984, 0.5165, 0.6352], ["Ta", 0.6733, 0.6962, 0.6621], ["O", 0.6428, 0.4398, 0.799], ["Al", 0.5456, 0.8479, 0.9405], ["O", 0.1942, 0.0312, 0.6798], ["O", 0.7201, 0.1866, 0.8836], ["Al", 0.1271, 0.17, 0.9365], ["O", 0.5999, 0.4024, 0.7386], ["Ta", 0.4368, 0.9216, 0.8033], ["Ta", 0.284, 0.5199, 0.935], ["O", 0.7646, 0.3152, 0.7585], ["O", 0.1705, 0.3379, 0.9642], ["Ta", 0.2391, 0.056, 0.76], ["O", 0.1941, 0.4862, 0.6912], ["O", 0.4455, 0.6825, 0.9201], ["O", 0.4837, 0.4879, 0.9647], ["O", 0.1826, 0.0461, 0.9188], ["Al", 0.1679, 0.1563, 0.6564], ["Ta", 0.9347, 0.652, 0.8644], ["Ta", 0.362, 0.508, 0.8436], ["O", 0.4444, 0.7782, 0.7819], ["Al", 0.8501, 0.5244, 0.6568], ["O", 0.3094, 0.3459, 0.922], ["Ta", 0.9553, 0.5559, 0.9364], ["Ta", 0.861, 0.0393, 0.7047], ["O", 0.7212, 0.084, 0.6936], ["O", 0.3192, 0.1555, 0.6343], ["O", 0.1495, 0.8865, 0.7338], ["O", 0.1314, 0.5412, 0.9206], ["O", 0.2902, 0.3131, 0.8482], ["O", 0.3136, 0.5239, 0.8064]]}, "definitions": "The barrier for holes is the channel's valence edge less the insulator's, and that for electrons is the insulator's conduction edge less the channel's. By our own rule, the glass's valence edge passes over one filled level for every 20 anions, which in oxides usually puts it 0.2 to 0.7 eV under the highest, and with nitrogen can put it further. Its conduction edge passes over up to as many empty levels that are spread over fewer than ten atoms.", "run_times": ["r²SCAN and HSE06 on the channel's crystal (8 atoms): 8 s on 16 vCPUs (Intel Xeon).", "melt, quench and vibrations of the glass with PET-MAD, 6 runs (96 atoms): 1,826 to 2,094 s each on 4 vCPUs (AMD EPYC).", "r²SCAN relaxation of the glass in the DFT code, 6 runs (96 atoms): 164 to 780 s each on 16 vCPUs (AMD EPYC).", "levels of the glass in the DFT code, once with HSE06 and twice with dielectric-dependent PBE0, 6 runs (96 atoms): 174 to 640 s each on 16 vCPUs (AMD EPYC, Intel Xeon).", "melt and quench of the insulator on the channel with PET-MAD, 10 runs (276 atoms): 611 to 3,280 s each on 16 vCPUs (AMD EPYC, Intel Xeon).", "r²SCAN relaxation of the stack in the DFT code, 10 runs (372 atoms): 207 to 531 s each on 16 vCPUs (AMD EPYC, Intel Xeon)."]}